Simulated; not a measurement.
{"formula": "NaSbP2S6", "space_group": "P2_1", "property": "spin–orbit splittings at the band edges", "method": {"name": "r²SCAN with spin–orbit coupling", "program": "dft", "known_error": "In our tests on 11 semiconductors with no atom heavier than tellurium, r²SCAN's split-off energies were typically 5% under the measured ones (in Carrier and Wei, arXiv:cond-mat/0403409), while its gaps are usually too narrow, and its spin splittings have had only one test against measurement (Sakano et al., arXiv:1205.3005)."}, "notes": ["The bands, and so the gap, were made self-consistent with spin–orbit coupling, with no atom moved.", "Coordinates of k are in the reciprocal axes of the conventional cell.", "The remaining notes are on the crystal's structure and ground state.", "The gap in r²SCAN is typically 20 to 30% too narrow, by our tests.", "With spin–orbit coupling a gap in r²SCAN is usually too narrow, so it needn't be nearer the real one than the gap without."], "caution": "The crystal's structure or ground state is in some doubt; see the notes after the results.", "structure": {"cell": {"a": 6.549, "b": 7.71, "c": 9.41, "beta": 92.62}, "sites": [["Na", "2a", 0.1883, 0, 0.0081], ["Sb", "2a", 0.3212, 0.7017, 0.4801], ["P", "2a", 0.1911, 0.2905, 0.3151], ["P", "2a", 0.3149, 0.5007, 0.1788], ["S", "2a", 0.0685, 0.7016, 0.7748], ["S", "2a", 0.1027, 0.6887, 0.1935], ["S", "2a", 0.159, 0.4057, 0.5131], ["S", "2a", 0.3765, 0.3974, -0.0047], ["S", "2a", 0.4083, 0.0976, 0.3245], ["S", "2a", 0.4341, 0.0771, 0.6943]], "relaxed_in": "r²SCAN", "starting_structure": "a calculated one from the Materials Project"}, "values": {"r²SCAN_gap_without_the_coupling_eV": 2.46, "r²SCAN_gap_with_the_coupling_eV": 2.34, "valence_top_at": "near k = (0.44, 0, −0.02)", "conduction_bottom_at": "near k = (0.1, 0, 0.19)", "valence_spin_splitting_meV": 11, "valence_spin_splitting_coefficient_α_eV_Å": 0.1, "conduction_spin_splitting_meV": 150, "conduction_spin_splitting_coefficient_α_eV_Å": 0.68}, "ground_state": {"method": "r²SCAN", "program": "dft", "energy_above_hull_meV_per_atom": 5, "magnetic_order": "none"}, "notes_on_the_results": {"notes": ["Without the coupling, neither edge is a threefold level that lies clear of the other bands, so no split-off energy is given.", "Spins at the valence edge: the band's two branches lie 11 meV apart. The edge lies 0.062 Å⁻¹ from the zone-boundary point k = (0.5, 0, 0), where time reversal makes them meet, and 4.8 meV higher than the band there. Near that point they part by 2αk, with a linear coefficient α of 0.10 eV Å roughly along [1 0 0] and next to nothing across it. The spins keep mostly to one axis, roughly along [2 0 −3]. Their component along it makes up 98% of their squared length, with each direction of k weighted by its splitting squared. Rashba's pattern makes up 36% of the spins' squared length, with the same weights.", "Spins at the conduction edge: the band's two branches lie 145 meV apart. The edge lies 0.164 Å⁻¹ from Γ, where time reversal makes them meet, and 57 meV lower than the band there. Near Γ they part by 2αk, with a linear coefficient α of 0.68 eV Å along [3 0 2], 0.15 along [0 1 0], and 0.10 at right angles to both. The spins keep mostly to one axis, roughly along [3 0 −1]. Their component along it makes up 97% of their squared length, with each direction of k weighted by its splitting squared. But the spin–orbit field that splits the branches keeps less to one axis than the spins do, since they follow it more fully along some axes than along others. The field's share, which is the largest α² over the sum of α² along α's three principal axes, is 93%, and counts as the overall share. Rashba's pattern makes up 47% of the spins' squared length, with the same weights.", "The remaining notes are on the crystal's structure and ground state.", "The crystal lies 5 meV per atom above another structure of this formula, one from the Materials Project in space group P2_1/c."]}, "run_times": {"this_property": ["r²SCAN+SOC single point with band energies (20 atoms, 24 k-points, with a search for the band edges over many further k-points): 2.1 min on 16 vCPUs (AMD EPYC)."]}}